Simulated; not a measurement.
{"film": "amorphous In–Zn oxide (In:Zn = 1:2)", "defect": "an oxygen vacancy", "method": "Plane-wave PAW DFT in VASP 6.6.1, with the potentials In_d, Ga_d_GW, Zn, O and H, at 450 eV, in a periodic amorphous cell of about 72 metal atoms, made self-consistent at the one k-point (¼, ¼, ¼). Each run begins with a rough one in PBEsol, which in a charged cell gives a BRMIX warning, as it starts from neutral atoms. Every run is a single point at a structure that r²SCAN relaxed in our DFT code, in a cell that a learned potential had quenched. A defect's structure is a minimum from a search about one site. It needn't be the lowest there, nor its charge the stable one. The cell has one defect for about 100 O, and a uniform background cancels any charge. Its O are matched to the perfect film's by the least movement, which also names any vacant site, and a distance from the defect is from the nearest of that site and its H. r²SCAN and LAK are meta-GGAs, and HSE06 is a screened hybrid. A shift is a core electron's binding energy, as XPS sees it, less its element's mean in the perfect cell. An initial-state shift has no hole, and is that of the depth of r²SCAN's 1s level, for the metals too. A shift with the hole comes from the cost in total energy of taking an electron from one atom's O 1s, In 3d, Ga 2p or Zn 2p shell and out of the cell, while the valence electrons relax, without spin, and the atoms and the other core electrons are held. That cost less the 1s level's depth is set against its mean over eight O, or two atoms of that metal, drawn at random from the perfect cell, and the difference is added to the initial-state shift. A defect's cell is aligned with the perfect one on the levels of the half of the atoms that lie furthest from the defect. The atoms described are any hydroxyl's O, the nearest metal to any H on metal and, where electrons are trapped, the nearby metal or pair of metals whose spheres gain most s electrons in r²SCAN. Beside an H, those must also match the metals that hold the electrons in our DFT code. If that leaves no O or no metal, the most changed one is added, which is that within 4 Å whose 1s level the defect moves most, up or down. In, Ga and Zn count as bonded to O within 2.65, 2.35 and 2.5 Å, and to H within 2.45, 2.2 and 2.25, and H to O within 1.3.", "film's_making": "The film is modelled by 7 cubic, periodic and stoichiometric cells of 156 atoms, with no surface and no hydrogen of their own. A learned potential cooled each from a melt, at 10 K/ps from 1,900 to 700 K, at no pressure. 1 more of this film's cells was dropped for beginning to crystallise. r²SCAN relaxed the cells to zero pressure, though a cube keeps a shear stress of about 1 GPa, and aged them: it put a vacancy (neutral, and +2) or a proton at each O, or a hydride beside each metal atom, relaxed, undid that and relaxed again, and kept any form that was over 0.04 eV lower with no O–O or metal–metal bond. A wider search can still find lower ones. A sputtered or ALD film isn't made so, and its structure may differ.", "known_errors": "An initial-state shift can have the wrong sign beside a defect: in our first 450 or so defects, r²SCAN's hole added 0.4 to 1.0 eV at a hydroxyl, and took 0.3 to 1.0 eV from a metal with trapped electrons, 0.2 ± 0.1 from a hydride's metal and 0.1 ± 0.2 from an O beside a vacancy. Beside a charged defect that was alone, with no free carriers, the shifts would be roughly 0.2 eV higher for each positive charge and lower for each negative one, which can be 100% of them, and that isn't added. The few drawn atoms leave the zero of the shifts with a hole unsure by about 0.04 eV, or 8% of a shift of 0.5 eV. In five defects' cells, a cutoff of 600 eV or four k-points moved r²SCAN's shifts by at most 0.01 eV, or 2% of their mean size. Between gases, such shifts were within about 5% of those of PySCF with all electrons, though each metal had only two or three gases. No larger cell was tried, and no second code has repeated a film.", "lab_check": "Against hydroxyls' measured O 1s shifts in eight crystalline hydroxides and oxyhydroxides, r²SCAN's were 14% (0.16 eV) off on average, mostly too small, which passes our bar of 25%. LAK's and HSE06's were 12% off. In amorphous InGaZnO₄, ZnGa₂O₄ and ZnAl₂O₄, seven separations of O 1s from a metal's line, less the same in that metal's own oxide, were 92% (0.23 eV) off in r²SCAN, which misses that bar, though the sources themselves scatter by 0.1 to 0.3 eV. The shifts of metal–metal bonds in GaSe and InSe had the right sign and were 33% too small, but are too few for a test. No shift at a vacancy or a hydride was checked.", "series": "XPS shifts: oxygen vacancies in amorphous In–Zn oxide (In:Zn = 1:2)", "cell": {"name": "cell 2, site 138", "atoms_with_no_defect": "In24 Zn48 O84", "side_Å": 12.53, "film's_density_g/cm³": 6.17}, "charge": "+2", "metals_about_the_vacant_site_in_the_perfect_film": "InZn3", "atoms_within_4_Å_of_the_defect_or_described_below,_by_their_numbers_in_this_cell,_xyz_in_Å": "the vacant site: 0.00 0.00 0.00; In 14: -0.71 -1.32 -1.71; O 138: -0.56 0.71 -2.12; Zn 52: 0.13 2.18 -1.02; Zn 68: 1.60 -0.29 1.96; Zn 29: -1.41 1.47 1.70; O 131: 0.23 0.98 2.56; O 127: 1.97 2.15 -0.32; O 103: -2.60 -1.19 -0.79; O 128: -1.20 2.76 0.33; O 133: -0.42 -3.07 -0.52; O 106: 1.86 -2.18 1.31; O 129: -1.30 -1.74 2.28; Zn 48: 0.00 -2.98 1.39; Zn 42: -2.91 -1.17 1.18; O 91: 1.33 -2.05 -2.44; O 126: -3.14 0.66 1.85; O 152: 3.35 0.36 1.73; Zn 47: -0.42 -0.57 3.74; In 15: 3.83 0.97 -0.21", "about_this_form": ["The perfect film here is a lower form of the cell, to which the search for this defect led, though the drawn atoms are the first form's."], "atoms": [{"line": "O 1s of atom 131", "is": "the most changed O within 4 Å", "neighbours_(and_how_many_O_each_metal_has)": "Zn at 1.92 Å (3 O), Zn at 1.96 Å (4 O), Zn at 2.03 Å (4 O), Zn at 2.06 Å (5 O)", "from_the_defect_Å": 2.75, "in_the_perfect_film": "Zn at 1.96 Å (4 O), Zn at 1.97 Å (4 O), Zn at 1.99 Å (4 O), Zn at 2.04 Å (4 O)", "moved_from_there_Å": 0.08, "initial-state_shift_in_r²SCAN_eV": 0.52, "of_which_the_change_from_the_perfect_film_eV": 0.55, "shift_with_the_hole_eV": {"r²SCAN": 0.52, "LAK": 0.52, "HSE06": 0.5}}, {"line": "Zn 2p of atom 29", "is": "the most changed metal within 4 Å", "neighbours": "O at 1.89, 1.92 and 1.92 Å; nearest metal Zn at 3.06 Å", "from_the_defect_Å": 2.65, "in_the_perfect_film": "O at 1.96, 1.97, 1.97 and 2.19 Å; nearest metal Zn at 2.80 Å", "moved_from_there_Å": 0.46, "initial-state_shift_in_r²SCAN_eV": 0.73, "of_which_the_change_from_the_perfect_film_eV": 0.57, "shift_with_the_hole_eV": {"r²SCAN": 0.65, "LAK": 0.63, "HSE06": 0.68}}], "other_atoms_within_4_Å": {"columns": "the atom (and its neighbours), its distance from the defect in Å, its initial-state shift in r²SCAN, and the change in that from the perfect film, in eV", "rows": ["In 14 (5 O) 2.27 0.15 0.04", "O 138 (In2Zn) 2.31 -0.01 0.12", "Zn 52 (4 O) 2.41 -0.01 0.33", "Zn 68 (4 O) 2.54 0.48 0.41", "O 127 (InZn3) 2.93 0.52 0.16", "O 103 (InZn3) 2.97 0.23 0.01", "O 128 (Zn4) 3.03 0.09 0.14", "O 133 (InZn3) 3.14 -0.02 0.14", "O 106 (Zn4) 3.15 0.46 0.15", "O 129 (InZn3) 3.15 0.55 0.00", "Zn 48 (4 O) 3.28 -0.15 0.03", "Zn 42 (4 O) 3.35 0.05 -0.05", "O 91 (InZn3) 3.45 0.49 0.00", "O 126 (In2Zn2) 3.70 0.19 0.15", "O 152 (InZn3) 3.79 -0.06 0.15", "Zn 47 (5 O, was 4 O) 3.81 0.18 0.17", "In 15 (5 O) 3.96 0.45 0.06"]}, "initial-state_shifts_in_r²SCAN_of_the_cell's_83_O": {"mean_change_from_the_perfect_film_of_the_11_within_4_Å_eV": 0.14, "greatest_eV": {"here": 0.78, "at_the_same_sites_in_the_perfect_film": 0.65}, "number_over_+0.8_eV": {"here": 0, "at_the_same_sites_in_the_perfect_film": 0}}, "rough_addition_to_the_shifts_beside_the_defect_if_it_were_alone,_with_no_background_or_free_carriers,_as_a_point_charge_in_the_film's_calculated_static_permittivity_eV": 0.38, "mean_seconds_for_one_hole_on_16_vCPUs,_with_the_last_two_starting_from_r²SCAN's_orbitals": {"the start in PBEsol": 234, "r²SCAN": 452, "LAK": 414, "HSE06": 2539}, "run_times": ["r²SCAN ground state, with core levels and field gradients, in VASP, 2 runs (155 to 156 atoms): 587 to 655 s each on 16 vCPUs (AMD EPYC, Intel Xeon).", "single points with a core hole in r²SCAN, then LAK, then HSE06, in VASP, 2 runs (155 atoms): 3,477 to 3,806 s each on 16 vCPUs (AMD EPYC).", "LAK ground state, with core levels and field gradients, in VASP (155 atoms): 810 s on 16 vCPUs (AMD EPYC).", "HSE06 ground state, with core levels and field gradients, in VASP (155 atoms): 1,967 s on 16 vCPUs (Intel Xeon)."]}